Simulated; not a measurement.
{"formula": "Ni3InSn5", "space_group": "P6/mmm", "property": "relaxed structure and formation energy", "method": {"name": "r²SCAN", "program": "dft", "known_error": "On alloys and other crystals with few anions or none in our tests, it missed measured formation enthalpies by 0.05 eV per atom and volumes by 1.5% on average. Its competing phases and elements may have used any of our builds. Put on one zero, their energies agreed within 0.13 meV per atom in nine of ten, but about one magnetic run in fifty ended in another state."}, "notes": ["A learned potential took the relaxation's first steps, and DFT finished it. No distortion of lower symmetry was looked for, except any that an order of spins or orbitals brings, so the crystal may be unstable against one.", "The values with spin–orbit coupling rest on a further run, with no atom moved. All the others leave it out.", "The hull is built from a list of measured and predicted phases of these elements, in the same method. Most of those were relaxed by a learned potential and then loosely by DFT, which in a few left the potential's cell as it was.", "In our tests the cohesive energies of 22 transition metals missed by 0.4 eV per atom on average, and a compound carries its elements' errors in proportion.", "The states at the Fermi level are averaged over about 0.1 eV.", "A label such as Sn1 counts that element's sites, in the structure's order.", "Our list of phases has no other structure of this formula, so none was compared.", "r²SCAN puts grey tin, the reference for Sn, about 0.1 eV per atom too far below white tin, the metal (against the real difference in Mehl et al., arXiv:2010.07168). So a metal's formation energy can be about 0.1 eV too high for each Sn atom, as our fit to measured intermetallics also finds, with a wide scatter. That changes its energy above the hull only where elemental Sn is a competing phase."], "structure": {"cell": {"a": 5.186, "c": 7.989}, "sites": [["Ni", "3f", 0.5, 0, 0], ["In", "1b", 0, 0, 0.5], ["Sn", "1a", 0, 0, 0], ["Sn", "4h", "1/3", "2/3", 0.2797]], "relaxed_in": "r²SCAN", "before_relaxation": {"source": "a calculated one from the Open Quantum Materials Database", "space_group": "P6/mmm", "cell": {"a": 5.241, "c": 7.967}, "sites": [["Ni", "3f", 0.5, 0, 0], ["In", "1b", 0, 0, 0.5], ["Sn", "1a", 0, 0, 0], ["Sn", "4h", "1/3", "2/3", 0.2825]]}}, "values": {"formation_energy_eV_per_atom": -0.036, "energy_above_hull_meV_per_atom": 124, "cohesive_energy_eV_per_atom": 3.66, "band_gap_eV": 0.0, "states_at_fermi_level_per_eV_per_atom": 0.62, "unenhanced_sommerfeld_coefficient_mJ_per_K2_per_mol_of_atoms": 1.45, "density_g_per_cm3": 7.89, "volume_Å3_per_atom": 20.67, "magnetic_order": "none", "formation_energy_with_spin_orbit_eV_per_atom": -0.033, "band_gap_with_spin_orbit_eV": 0.0, "states_at_fermi_level_with_spin_orbit_per_eV_per_atom": 0.62, "dimensions_of_bonding": 3, "is_polar": false, "nearest_neighbours_Å": {"Ni–Ni": 2.59, "Ni–Sn": 2.59, "In–Sn": 3.47}, "neighbours": {"Ni": "4 Ni at 2.59 Å and 6 Sn (2 at 2.59 and 4 at 2.69 Å)", "In": "12 Sn at 3.47 Å", "Sn1": "6 Ni at 2.59 Å", "Sn2": "3 Ni at 2.69 Å, 3 Sn at 2.99 Å and 3 In at 3.47 Å"}, "lowest_mixture_of_other_formulas": [{"formula": "NiSn", "space_group": "P6_3/mmc", "share_of_atoms": 0.444, "formation_energy_eV_per_atom": -0.21}, {"formula": "NiInSn", "space_group": "F-43m", "share_of_atoms": 0.333, "formation_energy_eV_per_atom": -0.198, "structure_is_from": "OQMD"}, {"formula": "Sn", "share_of_atoms": 0.222}], "energy_above_that_mixture_meV_per_atom": 124}, "notes_on_the_results": {"notes": ["The formation energy is relative to ferromagnetic fcc Ni, tetragonal In and grey Sn.", "No lower state came from starting with parallel or opposed spins."]}, "run_times": {"relaxation_and_ground_state": ["The learned potential PET-OMat, first guess at the structure, which DFT may not use (9 atoms): 8 s on 4 vCPUs (Intel Xeon).", "r²SCAN single point, 8 runs (9 atoms): from 8 s (294 k-points, light settings) to 23 s (245 k-points, spin-polarised, light settings) on 4 vCPUs (Intel Xeon), summing to 2.0 min.", "r²SCAN single point, 3 runs (18 atoms, spin-polarised, light settings): from 9 s (147 k-points) to 22 s (144 k-points) on 16 vCPUs (Intel Xeon), summing to 53 s.", "r²SCAN relaxation (9 atoms, 245 k-points, 7 steps): 24 s on 4 vCPUs (Intel Xeon).", "r²SCAN relaxation (9 atoms, 600 k-points, 5 steps): 17 s on 16 vCPUs (Intel Xeon).", "r²SCAN single point with band energies (9 atoms, 320 k-points, bands at 129 k-points): 20 s on 16 vCPUs (Intel Xeon).", "r²SCAN single point with density of states (9 atoms, 144 k-points, 1,152-point k-mesh for the density of states): 30 s on 4 vCPUs (Intel Xeon).", "r²SCAN+SOC single point with density of states (9 atoms, 144 k-points, 1,152-point k-mesh for the density of states): 23 s on 16 vCPUs (Intel Xeon).", "Together these used 42 vCPU-minutes."]}}